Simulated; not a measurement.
{"formula": "SrCu2(SeO3)2Cl2", "space_group": "P2_1", "property": "magnetic ordering temperature, exchange couplings and magnons", "method": {"name": "r²SCAN+U (U = 3 eV on Cu) fit to collinear orders' energies, with a classical Monte Carlo", "program": "The DFT code and UppASD 6.0.2", "known_error": "Our tests had too few crystals with such spins to give its error."}, "notes": ["The couplings are from the energies of collinear orders, with the relaxed crystal held. 15 runs were made, in cells of up to 52 atoms. The k-meshes have 12 to 24 points.", "Without a U, this fit gave KCuF₃ five times its measured temperature, so with spins on Cu its temperatures may be far too high.", "The Curie–Weiss temperature is much rougher than an ordering temperature, and can have the wrong sign where couplings compete.", "A coupling's neighbours are the number of such pairs that an atom of its first site has, on average.", "With the same couplings, quantum spins S would have mean-field and Curie–Weiss temperatures (S + 1)/S times as large as these classical ones.", "With a U the couplings and magnons may still be too strong. Classical spins order too low, which can hide that in the temperature.", "An element's sites are numbered as they come in the structure.", "The remaining notes are on the crystal's structure and ground state.", "In our tests on ten oxides and oxychlorides of divalent Cu, the gap in r²SCAN with a U missed measured ones by 0.4 eV on average, and was from 1.0 too narrow to 0.4 too wide.", "r²SCAN+U can choose the wrong magnetic order, or give one to a crystal that really has none."], "values": {"curie_temperature_K": 9.8, "mean_field_temperature_K": 25, "curie_weiss_temperature_K": -28, "model_keeps_the_order": true, "magnon_bandwidth_meV": 14, "mean_spins_with_what_they_induce_μB": {"Cu1": 1.0, "Cu2": 1.0}, "chief_couplings": [{"pair": "Cu1–Cu2", "distance_Å": 3.29, "neighbours": 1, "spins": "opposed", "J_meV": -4.34}, {"pair": "Cu1–Cu2", "distance_Å": 5.34, "neighbours": 1, "spins": "opposed", "J_meV": -0.72}, {"pair": "Cu1–Cu2", "distance_Å": 5.38, "neighbours": 1, "spins": "opposed", "J_meV": -0.09}, {"pair": "Cu1–Cu2", "distance_Å": 5.53, "neighbours": 1, "spins": "opposed", "J_meV": -1.23}, {"pair": "Cu1–Cu2", "distance_Å": 5.63, "neighbours": 1, "spins": "opposed", "J_meV": -0.42}, {"pair": "Cu2–Cu2", "distance_Å": 4.49, "neighbours": 2, "spins": "parallel", "J_meV": -0.48}, {"pair": "Cu1–Cu1", "distance_Å": 4.91, "neighbours": 2, "spins": "parallel", "J_meV": 0.09}]}, "structure": {"cell": {"a": 7.183, "b": 7.228, "c": 8.071, "beta": 96.02}, "sites": [["Sr", "2a", 0.1261, 0, 0.0699], ["Cu", "2a", 0.3019, 0.9877, 0.5901], ["Cu", "2a", 0.3636, 0.5038, 0.0993], ["Se", "2a", 0.1278, 0.653, 0.3826], ["Se", "2a", 0.3549, 0.3593, 0.7874], ["Cl", "2a", 0.122, 0.7522, 0.7826], ["Cl", "2a", 0.4435, 0.288, 0.3724], ["O", "2a", 0.106, 0.1757, 0.614], ["O", "2a", 0.1425, 0.6244, 0.1708], ["O", "2a", 0.1887, 0.8833, 0.3842], ["O", "2a", 0.2083, 0.3357, 0.9454], ["O", "2a", 0.4385, 0.1365, 0.7669], ["O", "2a", 0.4687, 0.9414, 0.0725]], "relaxed_in": "r²SCAN+U (U = 3 eV on Cu)", "starting_structure": "a calculated one from the Materials Project"}, "ground_state": {"method": "r²SCAN+U", "program": "dft", "energy_above_hull_meV_per_atom": 0, "magnetic_order": "ferrimagnetic"}, "notes_on_the_results": {"notes": ["They are fitted to E = −Σ J e·e over pairs of unit vectors, so a positive J favours parallel spins. There are 8 couplings, out to 5.6 Å, which take in those of longer bonds. Of the couplings, 1 is too small to tell from none, and taken as none. The fit misses the energies by 0.03 meV per spin, where those energies span 6.8 meV per spin.", "All of one atom's couplings add up to: Cu1 +6.97, Cu2 +5.83 meV. In such a sum each counts as positive where it favours this order. In the model, parallel spins lie 6.8 meV per spin above this order, with the structure held.", "In the model this order is stable against every small turn, so no spiral, canting or other order lies lower.", "The magnons are from linear spin-wave theory without anisotropy, and long waves travel at 4.1 km/s.", "The remaining notes are on the crystal's structure and ground state.", "Its opposed Cu moments are equal, as in an antiferromagnet, and it counts as ferrimagnetic only because no symmetry relates their sites."]}, "run_times": {"this_property": ["r²SCAN+U single point, 15 runs (spin-polarised): from 21 s (26 atoms, 24 k-points) to 53 s (52 atoms, 12 k-points) on 16 vCPUs (AMD EPYC), summing to 9.1 min.", "UppASD, classical Heisenberg Monte Carlo temperature scan with the model's ground state and spin waves (4 spins and 14 couplings per cell, supercells of some thousands of spins): 24 s on 16 vCPUs (AMD EPYC).", "Together these used 2.5 vCPU-hours."]}}